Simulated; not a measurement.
{"formula": "Ca2LaNbO6", "space_group": "R3", "property": "Pockels effect", "method": {"name": "r²SCAN perturbation theory for χ⁽²⁾, the Raman tensors, the Born charges and the vibrations at Γ, in a clamped cell at 0 K and at low optical frequency", "program": "The DFT code, with our own scripts for combining those by Veithen, Gonze and Ghosez's formula", "known_error": "In our tests on ten bulk crystals with gaps over 1.5 eV in r²SCAN, a main entry was typically 16% from the measured one and 0.6 to 1.3 times it, but three or four times off against films of AlN and GaN, and other entries were rougher."}, "notes": ["r is in Voigt's notation, with x along a and z along c. Symmetry gives the entries that aren't listed, and all change sign in the inverted crystal.", "Each largest value is over all polarisations of the light and directions of the field. The field's sense, which isn't given, is the one that makes r positive, and its parts' signs follow that.", "A field E changes the refractive index n by −n³rE/2.", "The remaining notes are on the crystal's structure and ground state.", "The crystal lies 60 meV per atom above another structure of this formula, one built by analogy with a form of Ca₂NdNbO₆, in space group Pc.", "In a wide-gap oxide of Ti, V, Nb, Ta, Mo or W, the gap in r²SCAN is typically 0 to 15% below the measured edge of absorption, by our tests."], "values": {"largest_r_pm_per_V": 12.3, "largest_n3r_pm_per_V": 98.8, "largest_n3r_over_the_permittivity_along_the_field_pm_per_V": 4.6, "of_the_largest_r": {"light_polarised": "along c", "field": "along c", "electrons_part_pm_per_V": 1.89, "ions_part_pm_per_V": 10.4, "clamped_permittivity_along_the_field": 21.4, "vibrations_that_give_most": [{"frequency_cm-1": 132, "part_pm_per_V": 3.23, "kinetic_energy": "54% on La, 23% on O, 13% on Nb and 10% on Ca"}, {"frequency_cm-1": 231, "part_pm_per_V": 2.22, "kinetic_energy": "69% on Ca and 30% on O"}, {"frequency_cm-1": 456, "part_pm_per_V": 1.43, "kinetic_energy": "97% on O"}]}, "r_pm_per_V": {"r33": 12.3, "r51": 2.48, "r22": -2.03, "r13": 1.8, "r11": 1.44, "r41": 1.0}, "electrons_parts_pm_per_V": {"r33": 1.89, "r51": 0.15, "r22": -0.58, "r13": 0.14, "r11": 0.41, "r41": 0.0}, "ions_parts_pm_per_V": {"r33": 10.4, "r51": 2.33, "r22": -1.44, "r13": 1.66, "r11": 1.03, "r41": 1.0}, "refractive_indices_for_light_polarised": {"across c": 2.053, "along c": 2.001}}, "structure": {"cell": {"a": 5.771, "c": 14.967}, "sites": [["Ca", "3a", 0, 0, 0], ["Ca", "3a", 0, 0, 0.4956], ["La", "3a", 0, 0, 0.2241], ["Nb", "3a", 0, 0, 0.71], ["O", "9b", 0.0163, 0.3926, 0.4383], ["O", "9b", 0.066, 0.6712, 0.2839]], "relaxed_in": "r²SCAN", "starting_structure": "a calculated one from the Alexandria database"}, "ground_state": {"method": "r²SCAN", "program": "dft", "energy_above_hull_meV_per_atom": 60, "magnetic_order": "none"}, "notes_on_the_results": {"notes": ["The electrons' response keeps r²SCAN's own gap, which is about 4.3 eV on its k-mesh, though a mesh can miss the band edges. The cell is clamped, as above its acoustic resonances, so the part that a piezoelectric strain adds is left out.", "The product n³r is largest for about the same light and field as r.", "The ratio of n³r to the clamped permittivity along the field is largest for about the same light and field as r."]}, "run_times": {"this_property": ["r²SCAN DFPT Raman tensors and χ⁽²⁾ with their ground state (10 atoms, 3×3×3 k-mesh, further k-points of its own for the field's response): 31 s on 16 vCPUs (AMD EPYC).", "r²SCAN DFPT Γ-point phonons, permittivity and Born charges with their ground state (10 atoms, 4×4×4 k-mesh, further k-points of its own for the field's response): 19 s on 16 vCPUs (AMD EPYC).", "Together these used 13 vCPU-minutes."]}}